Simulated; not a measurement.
{"subject": "A step of wet etching: the Si–Si bond of Si(SiH₃)(OH)₂–SiH₃, attacked in water by F⁻ with NH₄⁺, with 3 further water molecules", "context": "The cluster is a free molecule that stands for one site of silicon, with no lattice to hold it. The etchant is met in ammonium fluoride. Clusters and etchants are crossed systematically, so this needn't be a workable etch, and one step's rate isn't a film's etch rate.", "cluster_smiles": "O[Si:1](O)([SiH3])[SiH3:2]", "etchant_smiles": "[F-:3].[NH4+]", "numbered_atoms": "1 is the centre, 2 leaves it, and 3 or an atom like it attacks. Protons on N, O, S and halogens are free to move, so the names are of the starting forms.", "total_charge": 0, "method": {"search": "A learned potential (OrbMol-v2), with a correction for the solvent that we fitted to DFT, searched at random for the complexes, intermediates and saddles, with protons passing directly or by way of the other molecules. It kept only paths on which the named etchant breaks the named bond, though a water may bind the centre too, and which leave the cluster's other bonds whole. So an attack by another of the molecules, on another bond or on a capping group may be faster. Most of that search ran on a quicker network that we taught to copy the potential, which then refined the lowest. All structures are closed shells, so no path by way of radicals, or of the solid's own electrons and holes, was searched.", "structures_and_vibrations": "B3LYP-D4 in PySCF, in a C-PCM continuum of water with SMD's radii (but at least 2 Å for metals), then converged the lowest candidates, followed each saddle downhill to both its ends by relaxations in short steps, and gave the vibrations, by differences of its forces. Its basis is def2-SVP on H to F, and def2-TZVP on heavier atoms without the main groups' f functions, with diffuse functions on N, chalcogens and halogens. Every structure, vibration and energy here is from DFT or beyond. ", "energies": "Final energies are single points by PySCF, in the def2-TZVPD basis with density fitting, in SMD's continuum of water at 25 °C, with SMD18's radii for Br and I and at least 2 Å for each metal. Elements past Kr have def2's scalar-relativistic core potentials, and there is no other relativity, no spin–orbit coupling and no counterpoise correction. The second continuum is C-PCM, with 1.2 times the van der Waals radii (1.32 Å for H, and at least 2.4 Å for metals) and no surface tensions. The values in a vacuum are on the same structures. There most ions with two or more negative charges don't bind their last electrons, which only the basis holds in. CCSD(T) is a composite estimate of its basis limit in a vacuum, with ωB97M-V's solvation energy added: Hartree–Fock in quadruple zeta, MP2's correlation extrapolated from triple and quadruple zeta (both by PySCF), and Psi4's DLPNO-CCSD(T) less its local MP2 in triple zeta, with its normal cut-offs, but for a tight one on pairs and looser ones on triples. The bases are jun-cc-pV(n+d)Z for H, B to F and Al to Cl, cc-pwCVnZ for the d block, and aug-cc-pwCVnZ less its highest diffuse shell for the heavier p block, with core potentials from Cu on. The d block's outer cores and the heavier p block's d shells are correlated, and other cores are frozen. On 14 small reactions of ours, the local approximation was 0.014 eV (0.6% of their mean size) from canonical CCSD(T) on average, and at most 0.04 eV (3%), and bound every complex a little too weakly.", "charges_and_bond_orders": "Charges, Wiberg's bond orders (both in intrinsic atomic orbitals) and frontier levels are ωB97M-V's in SMD. Atoms are numbered by their lines in that point's own structure, and angles are in degrees.", "free_energies": "A free energy adds to each method's energy the zero-point and thermal terms of a rigid rotor and harmonic oscillator, with Grimme's free-rotor entropy for soft modes, at 1 mol/L. Each state is the lowest arrangement that was found for it, with no symmetry number or entropy of conformers, so values are for one bond. Changes of conformer and of hydrogen bonds, the moves of protons away from an intermediate's centre or within the reactants' and products' complexes, and a metal's uptake of water are all taken to be fast.", "barriers_and_rates": "The barrier is the largest rise in free energy along the path, from the separate reactants, their complex, or any intermediate that is reached before that rise's top. B3LYP-D4, with estimated thermal terms, judges which minima off the path are so reached. But where such a minimum seemed deep enough to raise the barrier, and its way in lay within about 30 kJ/mol of that top, ωB97M-V at 25 °C settles it for all methods. Every method's barrier is along the path that is lowest by ωB97M-V, which needn't be its own lowest. Rates are Eyring's, with no tunnelling or recrossing. The continuum is that of pure water at 25 °C at every temperature, which is a rough stand-in for a hot or concentrated bath, and its own entropy is counted in the energy. Bringing molecules together costs a gas's entropy here, so a barrier from the separate reactants probably grows too fast with temperature, by roughly 15 kJ/mol in 100 K, and these rates give no reliable activation energy."}, "known_errors": "These calculations missed their check against measurements, in every method. On 31 measured rates of molecules in water, ωB97M-V's barriers are 13 kJ/mol (17%) off on average, which is over a hundredfold in rate. It orders 49 of 53 clearly different pairs of molecules' rates rightly, but its differences are about as far off as the measured ones are large. Against 19 etch rates of Si, Ge and their compounds, each taken as one site's barrier, it's 27 kJ/mol (30%) off, and orders only 16 of 21 clear pairs rightly, so it doesn't predict selectivities. Its 22 activation energies are 30 kJ/mol (51%) too low on average. No molecule tested an oxidation, fluoride's attack on Si, or any bond of Si or Ge but Si–O, and nothing tested HfO₂, ZrO₂, a low-k film or any III–V compound but AlN. For Si–Si and Si–H bonds, ωB97M-V's barriers are 4 kJ/mol (5%) off on average against five etch rates of silicon, in baths with no oxidant. In our own tests, three new searches in place of the one, with an earlier and less thorough way of following them up, moved 102 barriers by 4 kJ/mol (6%) on average, 13 of them by over 10, and by at most 26. Converging and vibrating the structures again in a triple-zeta basis on every atom moved 21 smaller cases' barriers by 1.2 kJ/mol (1.4%) on average, and by at most 4. The forces leave out the grid's response. Adding it, on a finer grid, moved 34 structures' free energies by 0.3 kJ/mol on average (0.4% of a typical barrier), and by at most 3.", "separate_reactants": {"about": "The zero of every level is the cluster alone at 1 mol/L, and the etchant together with its waters at 1 mol/L, each in the continuum. That leaves out the coming together of F⁻ and NH₄⁺ from a dilute bath, whose free energy is −6 kJ/mol by ωB97M-V at 1 mol/L, from three waters round each. The etchant's waters are arranged as in a further search, for forms with fewer hydrogen bonds, whose softer vibrations lower the free energy. ", "cluster": {"centre": "Si2", "centre's_charge": 1.08, "centre's_neighbours": [{"atoms": "Si2–Si5", "group": "SiH₃, which leaves", "length_ang": 2.353, "bond_order": 0.93, "charge": 0.33}, {"atoms": "Si2–O1", "group": "OH", "length_ang": 1.664, "bond_order": 0.75, "charge": -0.91, "hydrogen_bonds_accepted": 0, "angle_from_the_leaving_atom": 111}, {"atoms": "Si2–O3", "group": "OH", "length_ang": 1.664, "bond_order": 0.75, "charge": -0.91, "hydrogen_bonds_accepted": 0, "angle_from_the_leaving_atom": 104}, {"atoms": "Si2–Si4", "group": "SiH₃", "length_ang": 2.353, "bond_order": 0.93, "charge": 0.33, "angle_from_the_leaving_atom": 115}], "highest_filled_eV": -9.265, "lowest_empty_eV": 0.773}, "etchant_with_its_waters": {"molecules": "F⁻ + NH₄⁺ + 3 H₂O", "highest_filled_eV": -11.274, "imaginary_modes_counted_as_real_per_cm": ["50i", "33i", "23i", "15i"]}}, "mechanism": "associative: the centre takes a new group, and the bond breaks afterwards", "lowest_path_found": [{"point": "the reactants' complex", "molecules": "Si₃H₈O₂ + F⁻ + NH₄⁺ + 3 H₂O", "free_energy_at_25_C_kJ_per_mol": {"ωB97M-V": 25.8, "PBE0-D3(BJ)": 15.7, "r²SCAN-D4": 15.5, "LC-ωPBE-D3(BJ)": 27.0, "ωB97M-V in C-PCM": 16.2}, "energy_without_thermal_terms_by_ωB97M-V_kJ_per_mol": -55.2, "centre": "Si2", "centre's_charge": 1.05, "centre's_neighbours": [{"atoms": "Si2–Si5", "group": "SiH₃, which leaves", "length_ang": 2.349, "bond_order": 0.95, "charge": 0.35}, {"atoms": "Si2–O1", "group": "OH", "length_ang": 1.661, "bond_order": 0.75, "charge": -0.9, "hydrogen_bonds_accepted": 1, "angle_from_the_leaving_atom": 105}, {"atoms": "Si2–O3", "group": "OH", "length_ang": 1.659, "bond_order": 0.77, "charge": -0.92, "hydrogen_bonds_accepted": 1, "angle_from_the_leaving_atom": 106}, {"atoms": "Si2–Si4", "group": "SiH₃", "length_ang": 2.36, "bond_order": 0.92, "charge": 0.31, "angle_from_the_leaving_atom": 115}]}, {"point": "saddle 1", "what": "Between the two ends of its descents, Si2–F6 forms.", "unstable_mode_per_cm": "33i", "that_mode_mostly_changes": ["Si2–F6"], "free_energy_at_25_C_kJ_per_mol": {"ωB97M-V": 47.9, "PBE0-D3(BJ)": 51.5, "r²SCAN-D4": 48.0, "LC-ωPBE-D3(BJ)": 55.6, "ωB97M-V in C-PCM": 42.1}, "energy_without_thermal_terms_by_ωB97M-V_kJ_per_mol": -31.3, "centre": "Si2", "centre's_charge": 1.08, "centre's_neighbours": [{"atoms": "Si2–Si5", "group": "SiH₃, which leaves", "length_ang": 2.344, "bond_order": 0.93, "charge": 0.33}, {"atoms": "Si2–O1", "group": "OH", "length_ang": 1.687, "bond_order": 0.69, "charge": -0.88, "hydrogen_bonds_accepted": 1, "angle_from_the_leaving_atom": 110}, {"atoms": "Si2–O3", "group": "OH", "length_ang": 1.693, "bond_order": 0.71, "charge": -0.92, "hydrogen_bonds_accepted": 0, "angle_from_the_leaving_atom": 107}, {"atoms": "Si2–Si4", "group": "SiH₃", "length_ang": 2.34, "bond_order": 0.93, "charge": 0.36, "angle_from_the_leaving_atom": 118}, {"atoms": "Si2–F6", "group": "F", "length_ang": 2.459, "bond_order": 0.12, "charge": -0.68, "hydrogen_bonds_accepted": 2, "angle_from_the_leaving_atom": 74}]}, {"point": "intermediate 1", "what": "an adduct", "molecules": "Si₃H₈O₂F⁻ + NH₄⁺ + 3 H₂O", "free_energy_at_25_C_kJ_per_mol": {"ωB97M-V": 37.7, "PBE0-D3(BJ)": 40.4, "r²SCAN-D4": 38.7, "LC-ωPBE-D3(BJ)": 46.5, "ωB97M-V in C-PCM": 27.2}, "energy_without_thermal_terms_by_ωB97M-V_kJ_per_mol": -42.8, "centre": "Si2", "centre's_charge": 1.14, "centre's_neighbours": [{"atoms": "Si2–Si5", "group": "SiH₃, which leaves", "length_ang": 2.359, "bond_order": 0.9, "charge": 0.29}, {"atoms": "Si2–O1", "group": "OH", "length_ang": 1.722, "bond_order": 0.64, "charge": -0.85, "hydrogen_bonds_accepted": 2, "angle_from_the_leaving_atom": 116}, {"atoms": "Si2–O3", "group": "OH", "length_ang": 1.778, "bond_order": 0.56, "charge": -0.9, "hydrogen_bonds_accepted": 1, "angle_from_the_leaving_atom": 96}, {"atoms": "Si2–Si4", "group": "SiH₃", "length_ang": 2.357, "bond_order": 0.91, "charge": 0.3, "angle_from_the_leaving_atom": 124}, {"atoms": "Si2–F6", "group": "F", "length_ang": 1.817, "bond_order": 0.4, "charge": -0.68, "hydrogen_bonds_accepted": 0, "angle_from_the_leaving_atom": 87}]}, {"point": "saddle 2", "what": "Between the two ends of its descents, Si2–Si5 breaks.", "unstable_mode_per_cm": "63i", "that_mode_mostly_changes": ["Si2–Si5"], "free_energy_at_25_C_kJ_per_mol": {"ωB97M-V": 52.3, "PBE0-D3(BJ)": 56.3, "r²SCAN-D4": 55.5, "LC-ωPBE-D3(BJ)": 77.1, "ωB97M-V in C-PCM": 43.2}, "energy_without_thermal_terms_by_ωB97M-V_kJ_per_mol": -24.8, "centre": "Si2", "centre's_charge": 1.49, "centre's_neighbours": [{"atoms": "Si2–Si5", "group": "SiH₃, which leaves", "length_ang": 3.278, "bond_order": 0.21, "charge": -0.24}, {"atoms": "Si2–O1", "group": "OH", "length_ang": 1.646, "bond_order": 0.75, "charge": -0.89, "hydrogen_bonds_accepted": 1, "angle_from_the_leaving_atom": 88}, {"atoms": "Si2–O3", "group": "OH", "length_ang": 1.666, "bond_order": 0.71, "charge": -0.89, "hydrogen_bonds_accepted": 1, "angle_from_the_leaving_atom": 79}, {"atoms": "Si2–Si4", "group": "SiH₃", "length_ang": 2.324, "bond_order": 0.92, "charge": 0.32, "angle_from_the_leaving_atom": 74}, {"atoms": "Si2–F6", "group": "F", "length_ang": 1.65, "bond_order": 0.56, "charge": -0.61, "hydrogen_bonds_accepted": 0, "angle_from_the_leaving_atom": 175}]}, {"point": "intermediate 2", "what": "an intermediate with the bond broken and a new group on the centre", "molecules": "Si₂H₅O₂F + SiH₃⁻ + NH₄⁺ + 3 H₂O", "free_energy_at_25_C_kJ_per_mol": {"ωB97M-V": 38.8, "PBE0-D3(BJ)": 39.2, "r²SCAN-D4": 35.1, "LC-ωPBE-D3(BJ)": 61.0, "ωB97M-V in C-PCM": 28.2}, "energy_without_thermal_terms_by_ωB97M-V_kJ_per_mol": -32.5, "centre": "Si2", "centre's_charge": 1.56, "centre's_neighbours": [{"atoms": "Si2–Si5", "group": "SiH₃, which leaves", "length_ang": 4.131, "bond_order": 0, "charge": -0.22}, {"atoms": "Si2–O1", "group": "OH", "length_ang": 1.636, "bond_order": 0.78, "charge": -0.91, "hydrogen_bonds_accepted": 1, "angle_from_the_leaving_atom": 123}, {"atoms": "Si2–O3", "group": "OH", "length_ang": 1.633, "bond_order": 0.78, "charge": -0.92, "hydrogen_bonds_accepted": 1, "angle_from_the_leaving_atom": 45}, {"atoms": "Si2–Si4", "group": "SiH₃", "length_ang": 2.339, "bond_order": 0.92, "charge": 0.3, "angle_from_the_leaving_atom": 70}, {"atoms": "Si2–F6", "group": "F", "length_ang": 1.632, "bond_order": 0.6, "charge": -0.59, "hydrogen_bonds_accepted": 0, "angle_from_the_leaving_atom": 128}]}, {"point": "saddle 3", "what": "Between the two ends of its descents, H12 moves from O3 to Si5.", "unstable_mode_per_cm": "864i", "that_mode_mostly_changes": ["Si5–H12", "O3–H12"], "free_energy_at_25_C_kJ_per_mol": {"ωB97M-V": 43.1, "PBE0-D3(BJ)": 41.3, "r²SCAN-D4": 31.5, "LC-ωPBE-D3(BJ)": 63.7, "ωB97M-V in C-PCM": 33.2}, "energy_without_thermal_terms_by_ωB97M-V_kJ_per_mol": -22.3, "centre": "Si2", "centre's_charge": 1.57, "centre's_neighbours": [{"atoms": "Si2–Si5", "group": "SiH₃, which leaves", "length_ang": 4.086, "bond_order": 0, "charge": -0.08}, {"atoms": "Si2–O1", "group": "OH", "length_ang": 1.646, "bond_order": 0.74, "charge": -0.92, "hydrogen_bonds_accepted": 1, "angle_from_the_leaving_atom": 120}, {"atoms": "Si2–O3", "group": "OH", "length_ang": 1.616, "bond_order": 0.84, "charge": -0.96, "hydrogen_bonds_accepted": 1, "angle_from_the_leaving_atom": 42}, {"atoms": "Si2–Si4", "group": "SiH₃", "length_ang": 2.343, "bond_order": 0.9, "charge": 0.27, "angle_from_the_leaving_atom": 72}, {"atoms": "Si2–F6", "group": "F", "length_ang": 1.631, "bond_order": 0.6, "charge": -0.6, "hydrogen_bonds_accepted": 0, "angle_from_the_leaving_atom": 135}], "other_changing_bonds": [{"atoms": "O3–H12", "length_ang": 1.161, "bond_order": 0.46}, {"atoms": "Si5–H12", "length_ang": 1.926, "bond_order": 0.45}]}, {"point": "the products' complex", "molecules": "Si₂H₄O₂F⁻ + SiH₄ + NH₄⁺ + 3 H₂O", "free_energy_at_25_C_kJ_per_mol": {"ωB97M-V": -80.4, "PBE0-D3(BJ)": -64.6, "r²SCAN-D4": -81.9, "LC-ωPBE-D3(BJ)": -61.9, "ωB97M-V in C-PCM": -88.6}, "energy_without_thermal_terms_by_ωB97M-V_kJ_per_mol": -147.8, "centre": "Si2", "centre's_charge": 1.54, "centre's_neighbours": [{"atoms": "Si2–Si5", "group": "SiH₄, which leaves", "length_ang": 4.122, "bond_order": 0, "charge": 0.57}, {"atoms": "Si2–O1", "group": "O", "length_ang": 1.587, "bond_order": 0.97, "charge": -1.07, "hydrogen_bonds_accepted": 2}, {"atoms": "Si2–O3", "group": "OH", "length_ang": 1.646, "bond_order": 0.76, "charge": -0.94, "hydrogen_bonds_accepted": 0}, {"atoms": "Si2–Si4", "group": "SiH₃", "length_ang": 2.345, "bond_order": 0.89, "charge": 0.28}, {"atoms": "Si2–F6", "group": "F", "length_ang": 1.653, "bond_order": 0.56, "charge": -0.61, "hydrogen_bonds_accepted": 0}], "imaginary_modes_counted_as_real_per_cm": ["11i"]}], "barrier": {"at_25_C_kJ_per_mol": {"ωB97M-V": 52.3, "PBE0-D3(BJ)": 56.3, "r²SCAN-D4": 55.5, "LC-ωPBE-D3(BJ)": 77.1, "ωB97M-V in C-PCM": 43.2}, "range_over_the_methods_kJ_per_mol": 33.9, "that_range_as_percent_of_ωB97M-V's_barrier": 65, "by_ωB97M-V_it_runs": "from the separate reactants to saddle 2", "its_parts_by_ωB97M-V_kJ_per_mol": {"energy_in_a_vacuum": -106.7, "the_continuum": 81.9, "zero_point_energy": 12.0, "thermal_enthalpy": -5.7, "minus_T_times_entropy": 70.9}, "the_same_rise_by_the_structures'_B3LYP-D4_kJ_per_mol": 75.3}, "rates": [{"celsius": 25, "barrier_by_ωB97M-V_kJ_per_mol": 52.3, "log10_of_the_rate_per_second_with_1_mol_per_L_of_etchant_with_its_parts_together": {"ωB97M-V": 3.6, "PBE0-D3(BJ)": 2.9, "r²SCAN-D4": 3.1, "LC-ωPBE-D3(BJ)": -0.7, "ωB97M-V in C-PCM": 5.2}}, {"celsius": 80, "barrier_by_ωB97M-V_kJ_per_mol": 64.4, "log10_of_the_rate_per_second_with_1_mol_per_L_of_etchant_with_its_parts_together": {"ωB97M-V": 3.3, "PBE0-D3(BJ)": 2.8, "r²SCAN-D4": 2.9, "LC-ωPBE-D3(BJ)": -0.3, "ωB97M-V in C-PCM": 4.7}}], "another_path": {"mechanism": "associative: the centre takes a new group, and the bond breaks afterwards", "points": ["the reactants' complex", "saddle 1", "intermediate 1", {"point": "saddle 4", "what": "Between the two ends of its descents, Si2–Si5 breaks and H11 moves from O1 to Si5.", "unstable_mode_per_cm": "45i", "that_mode_mostly_changes": ["Si2–Si5", "Si5–H11"], "free_energy_at_25_C_kJ_per_mol": {"ωB97M-V": 55.8, "PBE0-D3(BJ)": 60.9, "r²SCAN-D4": 58.9, "LC-ωPBE-D3(BJ)": 80.4, "ωB97M-V in C-PCM": 44.8}, "energy_without_thermal_terms_by_ωB97M-V_kJ_per_mol": -14.3, "centre": "Si2", "centre's_charge": 1.55, "centre's_neighbours": [{"atoms": "Si2–Si5", "group": "SiH₃, which leaves", "length_ang": 3.547, "bond_order": 0.07, "charge": -0.29}, {"atoms": "Si2–O1", "group": "OH", "length_ang": 1.653, "bond_order": 0.72, "charge": -0.89, "hydrogen_bonds_accepted": 2, "angle_from_the_leaving_atom": 67}, {"atoms": "Si2–O3", "group": "OH", "length_ang": 1.651, "bond_order": 0.73, "charge": -0.88, "hydrogen_bonds_accepted": 1, "angle_from_the_leaving_atom": 81}, {"atoms": "Si2–Si4", "group": "SiH₃", "length_ang": 2.337, "bond_order": 0.92, "charge": 0.32, "angle_from_the_leaving_atom": 78}, {"atoms": "Si2–F6", "group": "F", "length_ang": 1.621, "bond_order": 0.62, "charge": -0.58, "hydrogen_bonds_accepted": 0, "angle_from_the_leaving_atom": 169}], "other_changing_bonds": [{"atoms": "Si5–H11", "length_ang": 2.372, "bond_order": 0.14}]}, "the products' complex"], "barrier_at_25_C_kJ_per_mol": {"ωB97M-V": 55.8, "PBE0-D3(BJ)": 60.9, "r²SCAN-D4": 58.9, "LC-ωPBE-D3(BJ)": 80.4, "ωB97M-V in C-PCM": 44.8}}, "net_reaction": {"about": "That bond's reaction with the neutral reagent, between separate molecules in the continuum with no explicit water, each at 1 mol/L but for water, which is pure. Against eight measured equilibria, ωB97M-V's net reactions are 28 kJ/mol (109%) too favourable for the four in which HF replaces a borate's OH, and 6 (47%) off on average for the rest. Against the NBS tables (Wagman et al., J. Phys. Chem. Ref. Data 11, Suppl. 2, 1982), ωB97M-V in SMD hydrates a lone HF 14 kJ/mol (43%) too weakly, and a water 4 kJ/mol (16%) too strongly, which by itself makes the side with HF too high.", "smiles": "F + O[Si](O)([SiH3])[SiH3] >> O[Si](O)(F)[SiH3] + [SiH4]", "free_energy_at_25_C_kJ_per_mol": {"ωB97M-V": -163.4, "PBE0-D3(BJ)": -140.1, "r²SCAN-D4": -158.7, "LC-ωPBE-D3(BJ)": -147.7, "CCSD(T)": -158.3, "ωB97M-V in C-PCM": -165.0}, "energy_without_thermal_terms_by_ωB97M-V_kJ_per_mol": -156.4}, "starts_in_the_search": 9365, "series": ["Si–SiH₃, with OH or SiH₃ on the centre, in which what changes is the number of SiH₃ groups on the centre", "Si(SiH₃)–SiH₃, with H or OH on the centre, in which what changes is the number of OH groups on the centre", "Si(SiH₃)–SiH₃, with OH or F on the centre, in which what changes is the number of F groups on the centre", "M(OH)₂ with two M′H₃ groups, one of which leaves, in which what changes is the elements M and M′", "Si(SiH₃)(OH)₂–SiH₃ with each etchant"], "structures_ang": {"the separate cluster": ["O -1.272 -1.494 0.429", "Si -0.250 -0.180 0.429", "O -0.117 0.490 1.946", "Si -1.259 1.321 -1.077", "Si 1.951 -0.820 -0.104", "H -1.014 -2.288 0.924", "H -0.899 0.903 2.347", "H -2.605 1.724 -0.587", "H -0.422 2.542 -1.217", "H -1.409 0.693 -2.417", "H 2.867 0.349 -0.034", "H 1.998 -1.378 -1.482", "H 2.433 -1.861 0.844"], "the reactants' complex": ["O -0.193 -0.146 -1.392", "Si -0.029 1.257 -0.520", "O -0.240 1.002 1.105", "Si 2.132 2.130 -0.890", "Si -1.797 2.638 -1.213", "F 1.032 -2.544 1.508", "N -1.465 -1.660 1.513", "O -2.408 -1.766 -1.199", "O 1.563 -2.064 -0.962", "O 1.748 -0.218 2.384", "H 0.507 -0.859 -1.271", "H 0.533 0.615 1.612", "H 2.344 3.382 -0.114", "H 2.339 2.437 -2.332", "H 3.170 1.146 -0.473", "H -1.707 2.913 -2.672", "H -1.764 3.937 -0.489", "H -3.104 1.979 -0.939", "H -1.329 -0.641 1.605", "H -1.930 -1.836 0.599", "H -0.504 -2.109 1.528", "H -2.044 -2.013 2.280", "H -1.680 -1.126 -1.381", "H -3.226 -1.273 -1.363", "H 2.478 -1.749 -1.011", "H 1.407 -2.284 0.005", "H 2.617 0.001 2.015", "H 1.551 -1.148 2.069"], "saddle 1": ["O -1.510 0.623 -0.396", "Si -1.748 -0.391 0.931", "O -3.397 -0.224 1.277", "Si -1.604 -2.675 0.441", "Si -0.562 0.403 2.791", "F 0.620 -0.864 0.466", "N 0.821 2.125 -0.920", "O 1.316 -1.403 -1.971", "O 1.467 0.900 -3.399", "O 2.697 0.656 0.661", "H -2.325 0.951 -0.809", "H -3.696 0.622 1.646", "H -1.057 -2.920 -0.920", "H -2.942 -3.336 0.492", "H -0.744 -3.379 1.429", "H 0.398 1.476 2.422", "H 0.187 -0.690 3.466", "H -1.485 0.984 3.812", "H 0.714 3.141 -0.852", "H 1.088 1.849 -1.891", "H 1.930 0.016 0.680", "H -0.074 1.646 -0.680", "H 0.672 -2.037 -2.319", "H 1.013 -1.210 -1.036", "H 2.385 1.002 -3.693", "H 1.438 0.022 -2.936", "H 2.833 0.922 1.582", "H 1.565 1.792 -0.272"], "intermediate 1": ["O 1.030 -0.691 0.232", "Si 1.211 1.022 0.246", "O -0.544 1.253 0.406", "Si 1.284 2.182 -1.805", "Si 1.796 1.994 2.314", "F 2.992 0.767 -0.015", "N -0.908 -1.713 -1.583", "O -0.687 -1.813 2.064", "O -2.329 0.734 -1.533", "O -2.163 -3.377 0.365", "H 1.882 -1.150 0.176", "H -0.937 0.895 1.217", "H 2.273 3.299 -1.753", "H -0.002 2.781 -2.267", "H 1.745 1.274 -2.898", "H 2.447 3.322 2.109", "H 2.779 1.164 3.070", "H 0.643 2.234 3.233", "H -0.596 -2.132 -2.464", "H -1.446 -2.405 -1.017", "H -0.091 -1.402 -1.015", "H -1.501 -0.874 -1.763", "H -0.168 -2.275 2.740", "H -0.021 -1.426 1.445", "H -2.216 1.381 -2.246", "H -1.680 1.007 -0.827", "H -3.103 -3.191 0.510", "H -1.687 -2.860 1.062"], "saddle 2": ["O 0.228 1.010 1.026", "Si -1.221 1.218 0.272", "O -2.003 -0.197 -0.129", "Si -1.471 3.070 -1.109", "Si 0.293 0.459 -2.535", "F -2.115 1.571 1.613", "N -0.780 -2.357 1.425", "O 0.307 -0.531 3.332", "O 2.502 -0.030 -0.009", "O 1.410 -2.582 -0.346", "H 1.035 0.671 0.564", "H -1.710 -0.509 -1.004", "H -2.333 2.723 -2.267", "H -2.121 4.221 -0.405", "H -0.150 3.543 -1.593", "H 1.749 0.919 -2.468", "H -0.009 0.966 -3.938", "H 0.572 -1.000 -2.897", "H 0.025 -2.537 0.779", "H -0.434 -1.830 2.256", "H -1.218 -3.237 1.712", "H -1.460 -1.758 0.926", "H -0.293 -0.190 4.013", "H 0.285 0.140 2.611", "H 2.676 0.358 -0.886", "H 3.301 0.133 0.518", "H 1.067 -2.520 -1.252", "H 1.869 -1.723 -0.207"], "intermediate 2": ["O -2.081 -0.676 0.112", "Si -1.304 -0.668 -1.328", "O 0.223 -1.236 -1.207", "Si -1.448 1.470 -2.264", "Si 2.467 0.939 -1.838", "F -2.095 -1.724 -2.289", "N 1.209 0.880 1.718", "O 1.092 -1.946 1.288", "O -1.531 1.546 1.715", "O -1.503 -2.479 1.954", "H -1.914 -1.403 0.787", "H 0.988 -0.562 -1.475", "H -0.674 2.429 -1.438", "H -0.911 1.464 -3.648", "H -2.870 1.905 -2.302", "H 2.330 1.996 -2.923", "H 3.940 0.611 -2.034", "H 2.635 1.895 -0.655", "H 1.704 1.208 2.553", "H 1.654 1.285 0.880", "H 0.203 1.173 1.761", "H 1.262 -0.160 1.659", "H 0.866 -1.817 0.334", "H 1.860 -2.537 1.308", "H -1.855 0.777 1.193", "H -1.960 1.466 2.580", "H -1.765 -3.384 1.726", "H -0.523 -2.452 1.832"], "saddle 3": ["O -1.534 -0.500 -1.356", "Si -0.565 -1.703 -0.786", "O -0.154 -1.524 0.766", "Si 1.297 -2.030 -2.169", "Si 2.784 -0.810 1.377", "F -1.545 -3.002 -0.903", "N -3.349 0.735 0.503", "O -0.368 1.863 -1.606", "O -1.126 0.655 2.154", "O 0.795 2.266 0.857", "H 0.328 1.859 -2.281", "H 0.963 -1.314 1.001", "H 2.121 -0.793 -2.184", "H 0.868 -2.325 -3.564", "H 2.137 -3.156 -1.685", "H 3.930 -1.369 0.560", "H 3.055 0.677 1.173", "H 3.350 -0.962 2.774", "H -2.586 0.809 1.229", "H -4.149 0.214 0.877", "H -3.658 1.669 0.211", "H -2.937 0.231 -0.305", "H -1.094 0.392 -1.490", "H 0.098 2.045 -0.754", "H -0.807 -0.179 1.731", "H -0.502 1.329 1.808", "H 1.617 1.749 0.961", "H 1.031 3.174 1.102"], "the products' complex": ["O -1.000 0.864 0.368", "Si 0.244 1.845 0.266", "O 0.963 1.935 -1.211", "Si -0.187 4.040 0.968", "Si 2.523 -1.586 0.113", "F 1.431 1.308 1.283", "N -1.037 -1.162 2.100", "O -1.523 -3.124 0.072", "O 0.533 -0.078 -2.987", "O -1.607 -0.866 -1.486", "H 1.109 -1.403 -0.277", "H 0.828 1.205 -1.872", "H -0.667 4.062 2.378", "H -1.246 4.661 0.124", "H 1.019 4.911 0.889", "H 3.354 -0.497 -0.453", "H 2.637 -1.591 1.592", "H 3.009 -2.888 -0.412", "H -1.010 -0.297 1.461", "H -0.152 -1.254 2.608", "H -1.184 -1.999 1.497", "H -1.801 -1.084 2.778", "H -0.742 -3.640 -0.179", "H -1.558 -2.378 -0.577", "H -0.289 -0.434 -2.565", "H 0.251 0.262 -3.849", "H -2.480 -0.653 -1.849", "H -1.418 -0.161 -0.782"], "saddle 4": ["O 0.308 0.586 -0.421", "Si -1.255 0.061 -0.299", "O -1.378 -1.585 -0.279", "Si -2.757 1.101 -1.757", "Si 0.190 -0.634 -3.464", "F -1.613 0.425 1.239", "N 1.942 -0.771 1.608", "O 1.637 1.419 3.372", "O 0.994 2.838 1.108", "O 0.029 -2.861 1.817", "H 0.578 0.437 -1.383", "H -1.227 -2.050 -1.121", "H -4.027 1.414 -1.045", "H -2.164 2.362 -2.265", "H -3.058 0.192 -2.889", "H -0.485 -0.163 -4.743", "H -0.592 -1.939 -3.297", "H 1.439 -1.238 -4.092", "H 1.869 -0.064 2.375", "H 2.911 -1.087 1.506", "H 1.619 -0.319 0.736", "H 1.314 -1.584 1.800", "H 0.854 1.387 3.943", "H 1.383 2.008 2.618", "H 0.818 2.105 0.478", "H 1.742 3.324 0.730", "H -0.522 -2.856 2.615", "H -0.550 -2.507 1.108"]}, "run_times": ["search by a learned potential (OrbMol-v2) plus a model of solvation (28 atoms): 749 s on 32 vCPUs (AMD EPYC).", "convergence of saddles, with the descents to their ends, by B3LYP-D4 in C-PCM water, in PySCF, 4 runs (28 atoms): 538 to 1,020 s each on 8 vCPUs (AMD EPYC).", "relaxation of the lowest candidates by B3LYP-D4 in C-PCM water, in PySCF, 5 runs (28 atoms): 77 to 498 s each on 8 vCPUs (AMD EPYC, Intel Xeon).", "vibrations by B3LYP-D4 in C-PCM water, in PySCF, 8 runs (28 atoms): 839 to 1,517 s each on 16 vCPUs (AMD EPYC, Intel Xeon).", "search by a learned potential (OrbMol-v2) plus a model of solvation, 2 runs (13 to 15 atoms): 25 to 397 s each on 16 vCPUs (AMD EPYC).", "relaxation of the lowest candidates by B3LYP-D4 in C-PCM water, in PySCF, 5 runs (2 to 15 atoms): 12 to 152 s each on 4 vCPUs (AMD EPYC).", "vibrations by B3LYP-D4 in C-PCM water, in PySCF, 5 runs (2 to 15 atoms): 7 to 368 s each on 4 vCPUs (AMD EPYC).", "search by a learned potential (OrbMol-v2) plus a model of solvation, 3 runs (2 to 10 atoms): 11 to 263 s each on 4 vCPUs (AMD EPYC).", "def2-TZVPD single points in PySCF, in four functionals in SMD water, and in ωB97M-V also in C-PCM and a vacuum, 13 runs (2 to 28 atoms): 11 to 955 s each on 4 vCPUs (AMD EPYC, Intel Xeon)."]}